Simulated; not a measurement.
{"material": "amorphous Ti₀.₆Y₀.₄O₁.₈ on SiGe", "family": "amorphous insulators on silicon, germanium and other cubic channels", "design": {"channel": "SiGe", "host": "Ti", "guest": "Y", "share": 0.4, "nitrogen": 0}, "what": "one periodic stack of amorphous Ti₀.₆Y₀.₄O₁.₈ and SiGe(001), with two interfaces", "formula": "Ti24Y16Ge44O88Si44", "method": "A stack is periodic, with two abrupt interfaces on SiGe(001), and has no native oxide, interlayer, hydrogen or fixed charge. The insulator has just enough extra anions to take the electrons of the faces' cut bonds. The channel is an unstrained, ordered cell of eight atoms, and not a random alloy. The insulator was melted and quenched between the faces by the learned potential PET-MAD, with every mass set to 25 u, under restraints that keep the channel whole, its back bonds free of anions, the anions apart and the film unpolarised. Then r²SCAN relaxed it for up to about eight steps at one k-point, with the channel's inner planes held, and lined up the two sides by the potentials at their atoms. The insulator's edges are medians over 6 cells of the glass alone, which PET-MAD quenched and r²SCAN relaxed. They are from PBE0 with 1/ε∞ of exact exchange, in one snapshot of PET-MAD's zero-point and 300 K vibrations. The channel's edges are HSE06's at r²SCAN's lattice, with the valence edge raised as spin–orbit coupling raises r²SCAN's. The code is our DFT code, but for the channel's lattice and spin–orbit shift and the glass's ε∞, which are VASP's.", "check_against_measurements": {"summary": "This method failed its check, against internal photoemission from one group on 12 channels and photoemission from seven groups on silicon. Between channels, a change in the insulator's conduction edge over the channel's valence edge was 0.68 eV off (root mean square), where 0.5 was allowed and predicting no change gives 0.70. A change of insulator was 0.69 eV off for electrons, against 0.64, and 0.87 for holes, against 0.92. Without silica, both were about twice as far off as predicting no change. Against internal photoemission, the conduction edges of insulators other than silica lay 0.5 eV too low on silicon, on average, and 0.5 eV too high on germanium. Barriers for holes were 0.7 eV too high on average, and Al₂O₃'s and HfO₂'s on silicon 0.9 to 2.3 eV too high. Nine of the alloy channels weren't compared, SiGe among them. The channel's gap, which the barrier for electrons subtracts, is unchecked, as are the density, the permittivity and the bonds.", "properties": {}}, "caveats": ["The potential feels no long-range field, and it sets where the ions near the interface end up, and so the interface's dipole. Melting eight pairs again in r²SCAN moved their mean barriers by up to 0.7 eV, and the standard errors leave that out.", "A stack has a gap if r²SCAN gives it over 0.3 eV at its one k-point. The others are averaged in, and the mean is unsound if they are the majority.", "By our own rule, a cell is partly crystallised if its cations' strongest Bragg peak is over half a perfect crystal's. Glassy ones have 0.15 to 0.4 of it, and some lie between.", "The hybrid's gaps of these glasses can miss those of real films by about 2 eV either way. Silica's is 9.9 eV against a measured 8.9 (Afanas'ev and Stesmans, 2000)."], "this_stack": {"electron_barrier_ev": 1.793, "hole_barrier_ev": 2.41, "r2scan_gap_at_one_k_point_ev": 0.411}, "mean_of_all_stacks": {"electron_barrier_ev": 1.137, "hole_barrier_ev": 3.067, "percent_with_a_gap": 80.0}, "partly_crystallised": false, "strongest_bragg_peak_of_the_cations": 0.183, "mean_atom_of_the_channel_faces": {"bonds_to_insulator_anions": 1.938, "bonds_to_insulator_cations": 0.0, "bonds_along_the_face": 0.0, "share_with_under_four_bonds": 0.062}, "largest_force_left_ev_angstrom": 0.062, "quench_ps": 13.8, "structure_from_learned_potential": {"lattice_angstrom": [[11.106, 0.0, 0.0], [0.0, 11.106, 0.0], [0.0, 0.0, 30.237]], "sites_fractional": [["Si", 0.009, 0.0293, 0.4653], ["Ge", 0.2435, 0.2197, 0.4597], ["Si", 0.9733, 0.4825, 0.4614], ["Ge", 0.2797, 0.7668, 0.4552], ["Si", 0.4822, 0.9826, 0.4593], ["Ge", 0.7595, 0.2656, 0.467], ["Si", 0.5329, 0.5299, 0.4566], ["Ge", 0.7292, 0.7554, 0.4584], ["Si", 0.1224, 0.3752, 0.4183], ["Ge", 0.3814, 0.1176, 0.4102], ["Si", 0.1132, 0.8778, 0.4187], ["Ge", 0.3906, 0.6266, 0.4088], ["Si", 0.6294, 0.3754, 0.4149], ["Ge", 0.8769, 0.1333, 0.4147], ["Si", 0.6124, 0.8788, 0.4097], ["Ge", 0.876, 0.6292, 0.4151], ["Si", 0.0062, 0.2518, 0.3686], ["Ge", 0.2414, 0.9961, 0.3683], ["Si", 0.0038, 0.7501, 0.3694], ["Ge", 0.2462, 0.4996, 0.3697], ["Si", 0.5053, 0.2516, 0.3685], ["Ge", 0.7487, 0.0049, 0.3688], ["Si", 0.505, 0.7525, 0.3634], ["Ge", 0.7486, 0.5034, 0.368], ["Si", 0.1223, 0.125, 0.3214], ["Ge", 0.3778, 0.375, 0.3214], ["Si", 0.1223, 0.625, 0.3214], ["Ge", 0.3778, 0.875, 0.3214], ["Si", 0.6223, 0.125, 0.3214], ["Ge", 0.8778, 0.375, 0.3214], ["Si", 0.6223, 0.625, 0.3214], ["Ge", 0.8778, 0.875, 0.3214], ["Si", 0.0027, 0.0, 0.2755], ["Ge", 0.2472, 0.25, 0.2755], ["Si", 0.0027, 0.5, 0.2755], ["Ge", 0.2472, 0.75, 0.2755], ["Si", 0.5027, 0.0, 0.2755], ["Ge", 0.7472, 0.25, 0.2755], ["Si", 0.5027, 0.5, 0.2755], ["Ge", 0.7472, 0.75, 0.2755], ["Si", 0.1223, 0.375, 0.2296], ["Ge", 0.3778, 0.125, 0.2296], ["Si", 0.1223, 0.875, 0.2296], ["Ge", 0.3778, 0.625, 0.2296], ["Si", 0.6223, 0.375, 0.2296], ["Ge", 0.8778, 0.125, 0.2296], ["Si", 0.6223, 0.875, 0.2296], ["Ge", 0.8778, 0.625, 0.2296], ["Si", 0.0027, 0.25, 0.1836], ["Ge", 0.2472, 0.0, 0.1836], ["Si", 0.0027, 0.75, 0.1836], ["Ge", 0.2472, 0.5, 0.1836], ["Si", 0.5027, 0.25, 0.1836], ["Ge", 0.7472, 0.0, 0.1836], ["Si", 0.5027, 0.75, 0.1836], ["Ge", 0.7472, 0.5, 0.1836], ["Si", 0.1223, 0.125, 0.1377], ["Ge", 0.3778, 0.375, 0.1377], ["Si", 0.1223, 0.625, 0.1377], ["Ge", 0.3778, 0.875, 0.1377], ["Si", 0.6223, 0.125, 0.1377], ["Ge", 0.8778, 0.375, 0.1377], ["Si", 0.6223, 0.625, 0.1377], ["Ge", 0.8778, 0.875, 0.1377], ["Si", 0.9978, 0.0066, 0.0914], ["Ge", 0.2497, 0.2453, 0.093], ["Si", 0.0046, 0.4999, 0.0916], ["Ge", 0.2487, 0.7473, 0.089], ["Si", 0.5078, 0.9952, 0.0899], ["Ge", 0.748, 0.2497, 0.0871], ["Si", 0.5074, 0.4969, 0.0897], ["Ge", 0.7441, 0.7514, 0.0918], ["Si", 0.1267, 0.3713, 0.0479], ["Ge", 0.3809, 0.1214, 0.047], ["Si", 0.1132, 0.8777, 0.0477], ["Ge", 0.3872, 0.6218, 0.0421], ["Si", 0.6228, 0.3736, 0.0387], ["Ge", 0.8855, 0.1319, 0.0387], ["Si", 0.6266, 0.8721, 0.0407], ["Ge", 0.8741, 0.6236, 0.0483], ["Si", 0.0354, 0.245, 0.9941], ["Ge", 0.2313, 0.0133, 0.0017], ["Si", 0.9722, 0.7671, 0.0043], ["Ge", 0.2724, 0.468, 0.9993], ["Si", 0.479, 0.2542, 0.9976], ["Ge", 0.7724, 0.9857, 0.9922], ["Si", 0.5322, 0.7202, 0.9954], ["Ge", 0.7522, 0.5162, 0.9937], ["Y", 0.668, 0.2258, 0.7068], ["O", 0.1903, 0.8977, 0.8542], ["O", 0.8207, 0.0745, 0.6961], ["Ti", 0.9403, 0.0933, 0.7354], ["O", 0.8891, 0.4912, 0.7614], ["O", 0.983, 0.0714, 0.6289], ["O", 0.8097, 0.1951, 0.5774], ["O", 0.5606, 0.05, 0.4957], ["O", 0.5592, 0.8087, 0.7795], ["Y", 0.2918, 0.8673, 0.5602], ["O", 0.6496, 0.4202, 0.7304], ["O", 0.2684, 0.6873, 0.5057], ["Y", 0.0323, 0.5274, 0.9167], ["Y", 0.5211, 0.9472, 0.6444], ["Y", 0.9693, 0.3681, 0.7127], ["Ti", 0.7814, 0.9458, 0.8791], ["O", 0.5104, 0.2099, 0.863], ["O", 0.5351, 0.2591, 0.5659], ["O", 0.3543, 0.5671, 0.6786], ["Ti", 0.2684, 0.6098, 0.7308], ["Ti", 0.7193, 0.7812, 0.7766], ["O", 0.1428, 0.1465, 0.9796], ["Y", 0.9787, 0.9149, 0.5832], ["O", 0.3958, 0.7844, 0.8481], ["O", 0.7855, 0.3549, 0.8287], ["O", 0.7502, 0.8223, 0.7177], ["O", 0.0284, 0.5612, 0.5005], ["O", 0.4034, 0.0272, 0.8045], ["O", 0.5397, 0.7473, 0.6469], ["O", 0.8386, 0.2501, 0.7515], ["O", 0.4857, 0.9598, 0.8911], ["O", 0.1506, 0.6846, 0.8923], ["O", 0.0767, 0.2881, 0.604], ["Ti", 0.4951, 0.2703, 0.8081], ["O", 0.4122, 0.7079, 0.5696], ["O", 0.0967, 0.7827, 0.551], ["O", 0.2748, 0.1242, 0.883], ["O", 0.3191, 0.2896, 0.8041], ["O", 0.2218, 0.4882, 0.5482], ["Ti", 0.8056, 0.1065, 0.629], ["O", 0.1263, 0.1134, 0.4718], ["O", 0.838, 0.2978, 0.6615], ["O", 0.5669, 0.6312, 0.8742], ["O", 0.5321, 0.1677, 0.96], ["O", 0.2866, 0.3326, 0.6897], ["O", 0.0683, 0.4678, 0.6624], ["O", 0.3487, 0.7335, 0.7536], ["Ti", 0.7867, 0.1972, 0.8095], ["O", 0.1469, 0.3934, 0.8639], ["Y", 0.7402, 0.0385, 0.5287], ["Ti", 0.5254, 0.7913, 0.8945], ["O", 0.13, 0.4933, 0.7704], ["Ti", 0.0451, 0.6261, 0.6482], ["O", 0.9726, 0.5779, 0.5902], ["O", 0.0011, 0.9287, 0.7313], ["O", 0.6377, 0.1869, 0.7848], ["O", 0.3239, 0.2136, 0.509], ["O", 0.1879, 0.6297, 0.612], ["Y", 0.2176, 0.279, 0.9183], ["O", 0.4307, 0.0091, 0.579], ["O", 0.6296, 0.6297, 0.4722], ["O", 0.0692, 0.1975, 0.7277], ["Y", 0.7091, 0.4905, 0.8805], ["Y", 0.9994, 0.8915, 0.8074], ["O", 0.4688, 0.7683, 0.9511], ["O", 0.9425, 0.9193, 0.8808], ["Ti", 0.3463, 0.9944, 0.8617], ["O", 0.3775, 0.4911, 0.7572], ["O", 0.7828, 0.9656, 0.5949], ["Ti", 0.4019, 0.1678, 0.5607], ["Y", 0.0955, 0.8575, 0.9206], ["Ti", 0.7288, 0.4543, 0.7776], ["Y", 0.4854, 0.6219, 0.8064], ["O", 0.3748, 0.8921, 0.4799], ["O", 0.2473, 0.9364, 0.9523], ["O", 0.6398, 0.1087, 0.6461], ["O", 0.0241, 0.3187, 0.9481], ["O", 0.2091, 0.4803, 0.9468], ["O", 0.8788, 0.3807, 0.4772], ["O", 0.323, 0.8338, 0.6368], ["Ti", 0.9035, 0.7811, 0.7057], ["O", 0.1153, 0.7166, 0.802], ["O", 0.7407, 0.0377, 0.938], ["O", 0.633, 0.622, 0.9806], ["O", 0.1426, 0.6851, 0.7012], ["O", 0.0327, 0.6965, 0.9633], ["O", 0.7385, 0.1056, 0.8612], ["Ti", 0.234, 0.7251, 0.845], ["O", 0.6745, 0.3204, 0.9138], ["O", 0.2518, 0.955, 0.7465], ["O", 0.3049, 0.5671, 0.8345], ["O", 0.9087, 0.7303, 0.769], ["Ti", 0.3636, 0.5646, 0.541], ["O", 0.7844, 0.8816, 0.8181], ["Y", 0.1732, 0.8877, 0.6856], ["O", 0.4519, 0.4873, 0.4981], ["Ti", 0.2337, 0.4287, 0.8145], ["O", 0.0017, 0.8132, 0.6496], ["O", 0.6882, 0.8247, 0.8982], ["O", 0.94, 0.003, 0.511], ["Ti", 0.1382, 0.1354, 0.6168], ["O", 0.7012, 0.4469, 0.5903], ["O", 0.1602, 0.012, 0.5766], ["Ti", 0.4121, 0.9088, 0.7612], ["Y", 0.2733, 0.1572, 0.7315], ["O", 0.8261, 0.5137, 0.9411], ["O", 0.4252, 0.4952, 0.5954], ["O", 0.6942, 0.6134, 0.7931], ["Ti", 0.561, 0.3893, 0.6022], ["O", 0.3012, 0.2265, 0.6012], ["O", 0.3676, 0.3374, 0.977], ["O", 0.9186, 0.0781, 0.7967], ["O", 0.5349, 0.3548, 0.661], ["Ti", 0.427, 0.3924, 0.7078], ["Ti", 0.9894, 0.5931, 0.795], ["Ti", 0.4041, 0.6841, 0.6326], ["O", 0.5631, 0.4199, 0.8159], ["Ti", 0.0979, 0.6201, 0.5536], ["O", 0.8934, 0.8752, 0.9798], ["Ti", 0.6234, 0.1749, 0.9071], ["Y", 0.8855, 0.3739, 0.5992], ["O", 0.4709, 0.9797, 0.7134], ["Y", 0.2307, 0.4128, 0.6216], ["O", 0.7487, 0.8472, 0.5036], ["O", 0.9354, 0.5683, 0.8496], ["O", 0.4621, 0.252, 0.7384], ["O", 0.2155, 0.0784, 0.6673], ["O", 0.9007, 0.6317, 0.6841]]}, "structure_after_r2scan": {"lattice_angstrom": [[11.106, 0.0, 0.0], [0.0, 11.106, 0.0], [0.0, 0.0, 30.237]], "sites_fractional": [["Si", 0.007, 0.0286, 0.4663], ["Ge", 0.2382, 0.2195, 0.4595], ["Si", 0.9716, 0.4805, 0.4639], ["Ge", 0.2796, 0.7647, 0.4561], ["Si", 0.4818, 0.9803, 0.46], ["Ge", 0.7579, 0.2649, 0.4714], ["Si", 0.532, 0.5272, 0.457], ["Ge", 0.7265, 0.7526, 0.4605], ["Si", 0.1195, 0.3755, 0.4178], ["Ge", 0.381, 0.1181, 0.4103], ["Si", 0.1139, 0.8765, 0.4195], ["Ge", 0.3883, 0.6244, 0.4093], ["Si", 0.6312, 0.3718, 0.4159], ["Ge", 0.8728, 0.1338, 0.4155], ["Si", 0.6138, 0.8773, 0.4097], ["Ge", 0.8747, 0.6276, 0.4159], ["Si", 0.0036, 0.2496, 0.3692], ["Ge", 0.2411, 0.9952, 0.3689], ["Si", 0.0025, 0.7497, 0.37], ["Ge", 0.2449, 0.4981, 0.3694], ["Si", 0.5056, 0.2523, 0.3688], ["Ge", 0.749, 0.0039, 0.3688], ["Si", 0.5038, 0.7511, 0.3645], ["Ge", 0.7468, 0.5017, 0.3688], ["Si", 0.1223, 0.125, 0.3214], ["Ge", 0.3778, 0.375, 0.3214], ["Si", 0.1223, 0.625, 0.3214], ["Ge", 0.3778, 0.875, 0.3214], ["Si", 0.6223, 0.125, 0.3214], ["Ge", 0.8778, 0.375, 0.3214], ["Si", 0.6223, 0.625, 0.3214], ["Ge", 0.8778, 0.875, 0.3214], ["Si", 0.0027, 0.0, 0.2755], ["Ge", 0.2472, 0.25, 0.2755], ["Si", 0.0027, 0.5, 0.2755], ["Ge", 0.2472, 0.75, 0.2755], ["Si", 0.5027, 0.0, 0.2755], ["Ge", 0.7472, 0.25, 0.2755], ["Si", 0.5027, 0.5, 0.2755], ["Ge", 0.7472, 0.75, 0.2755], ["Si", 0.1223, 0.375, 0.2296], ["Ge", 0.3778, 0.125, 0.2296], ["Si", 0.1223, 0.875, 0.2296], ["Ge", 0.3778, 0.625, 0.2296], ["Si", 0.6223, 0.375, 0.2296], ["Ge", 0.8778, 0.125, 0.2296], ["Si", 0.6223, 0.875, 0.2296], ["Ge", 0.8778, 0.625, 0.2296], ["Si", 0.0027, 0.25, 0.1836], ["Ge", 0.2472, 0.0, 0.1836], ["Si", 0.0027, 0.75, 0.1836], ["Ge", 0.2472, 0.5, 0.1836], ["Si", 0.5027, 0.25, 0.1836], ["Ge", 0.7472, 0.0, 0.1836], ["Si", 0.5027, 0.75, 0.1836], ["Ge", 0.7472, 0.5, 0.1836], ["Si", 0.1223, 0.125, 0.1377], ["Ge", 0.3778, 0.375, 0.1377], ["Si", 0.1223, 0.625, 0.1377], ["Ge", 0.3778, 0.875, 0.1377], ["Si", 0.6223, 0.125, 0.1377], ["Ge", 0.8778, 0.375, 0.1377], ["Si", 0.6223, 0.625, 0.1377], ["Ge", 0.8778, 0.875, 0.1377], ["Si", 0.9969, 0.0071, 0.092], ["Ge", 0.2503, 0.2443, 0.0938], ["Si", 0.0039, 0.5006, 0.093], ["Ge", 0.2482, 0.7479, 0.0904], ["Si", 0.5065, 0.996, 0.0907], ["Ge", 0.7475, 0.2502, 0.0884], ["Si", 0.5058, 0.4985, 0.0905], ["Ge", 0.7425, 0.7532, 0.0926], ["Si", 0.1264, 0.3725, 0.0503], ["Ge", 0.3799, 0.1202, 0.0471], ["Si", 0.1136, 0.8772, 0.0492], ["Ge", 0.3846, 0.6244, 0.0434], ["Si", 0.6226, 0.3745, 0.0406], ["Ge", 0.8829, 0.1329, 0.0397], ["Si", 0.6254, 0.8746, 0.0414], ["Ge", 0.8741, 0.6247, 0.0504], ["Si", 0.0344, 0.2469, 0.998], ["Ge", 0.228, 0.0128, 0.003], ["Si", 0.9711, 0.7684, 0.0071], ["Ge", 0.2716, 0.4689, 0.0028], ["Si", 0.4797, 0.2568, 0.9999], ["Ge", 0.7714, 0.9866, 0.9939], ["Si", 0.5303, 0.7228, 0.9982], ["Ge", 0.7489, 0.5191, 0.9973], ["Y", 0.6778, 0.2329, 0.706], ["O", 0.1839, 0.8967, 0.8565], ["O", 0.8228, 0.082, 0.697], ["Ti", 0.9424, 0.1004, 0.7374], ["O", 0.8702, 0.4969, 0.7658], ["O", 0.9868, 0.0602, 0.632], ["O", 0.8104, 0.1853, 0.582], ["O", 0.5598, 0.045, 0.4969], ["O", 0.5566, 0.8227, 0.7823], ["Y", 0.2888, 0.8626, 0.5595], ["O", 0.6328, 0.4256, 0.7322], ["O", 0.2696, 0.6879, 0.5071], ["Y", 0.0292, 0.526, 0.9211], ["Y", 0.4998, 0.9661, 0.6459], ["Y", 0.9707, 0.383, 0.7182], ["Ti", 0.7773, 0.9499, 0.8797], ["O", 0.5115, 0.2144, 0.8653], ["O", 0.5373, 0.2475, 0.5665], ["O", 0.3843, 0.5803, 0.6779], ["Ti", 0.2922, 0.6212, 0.7259], ["Ti", 0.713, 0.7854, 0.7779], ["O", 0.1419, 0.1494, 0.9834], ["Y", 0.9794, 0.9076, 0.5837], ["O", 0.3897, 0.7807, 0.8517], ["O", 0.7775, 0.3592, 0.8302], ["O", 0.7492, 0.8154, 0.7184], ["O", 0.0251, 0.5588, 0.5032], ["O", 0.3941, 0.0301, 0.8077], ["O", 0.5425, 0.7752, 0.6455], ["O", 0.8435, 0.2528, 0.7536], ["O", 0.4763, 0.96, 0.8937], ["O", 0.1457, 0.6828, 0.8951], ["O", 0.0746, 0.2851, 0.6077], ["Ti", 0.4912, 0.2737, 0.8102], ["O", 0.4155, 0.7064, 0.5699], ["O", 0.0965, 0.7743, 0.5545], ["O", 0.2706, 0.1268, 0.8865], ["O", 0.3166, 0.2947, 0.8076], ["O", 0.2214, 0.4837, 0.5484], ["Ti", 0.8045, 0.0886, 0.6309], ["O", 0.1216, 0.116, 0.4739], ["O", 0.8391, 0.3201, 0.667], ["O", 0.565, 0.6347, 0.8771], ["O", 0.5333, 0.1736, 0.9616], ["O", 0.3012, 0.3339, 0.6875], ["O", 0.0947, 0.4696, 0.6711], ["O", 0.3574, 0.741, 0.7565], ["Ti", 0.7852, 0.2028, 0.8105], ["O", 0.1428, 0.3938, 0.87], ["Y", 0.7375, 0.0346, 0.5309], ["Ti", 0.5206, 0.7938, 0.8972], ["O", 0.0979, 0.4739, 0.7803], ["Ti", 0.0563, 0.6213, 0.653], ["O", 0.9803, 0.562, 0.5959], ["O", 0.9948, 0.9281, 0.7326], ["O", 0.6371, 0.194, 0.7858], ["O", 0.3238, 0.2172, 0.5076], ["O", 0.1945, 0.6232, 0.6134], ["Y", 0.2164, 0.281, 0.9227], ["O", 0.4238, 0.008, 0.5774], ["O", 0.6266, 0.6285, 0.4734], ["O", 0.0724, 0.2002, 0.7289], ["Y", 0.7146, 0.5005, 0.8829], ["Y", 0.9946, 0.8924, 0.8085], ["O", 0.4655, 0.7696, 0.954], ["O", 0.9376, 0.9201, 0.8823], ["Ti", 0.3373, 0.9951, 0.8648], ["O", 0.3646, 0.4945, 0.7562], ["O", 0.7849, 0.9546, 0.5959], ["Ti", 0.3993, 0.1653, 0.5589], ["Y", 0.0881, 0.8566, 0.9223], ["Ti", 0.7113, 0.4595, 0.7803], ["Y", 0.4782, 0.6275, 0.8102], ["O", 0.374, 0.8907, 0.4799], ["O", 0.2402, 0.9399, 0.9527], ["O", 0.6409, 0.1049, 0.648], ["O", 0.0208, 0.3204, 0.9521], ["O", 0.2076, 0.4829, 0.9507], ["O", 0.8783, 0.3789, 0.4805], ["O", 0.318, 0.837, 0.6369], ["Ti", 0.9033, 0.7746, 0.709], ["O", 0.1035, 0.7114, 0.8064], ["O", 0.7422, 0.0418, 0.9401], ["O", 0.6315, 0.6251, 0.9839], ["O", 0.1552, 0.6924, 0.7026], ["O", 0.0301, 0.6969, 0.9661], ["O", 0.7383, 0.1114, 0.863], ["Ti", 0.2263, 0.7239, 0.8474], ["O", 0.677, 0.3277, 0.9159], ["O", 0.2432, 0.9567, 0.748], ["O", 0.296, 0.5664, 0.8352], ["O", 0.9026, 0.731, 0.7723], ["Ti", 0.364, 0.5608, 0.5418], ["O", 0.7807, 0.8864, 0.8194], ["Y", 0.1619, 0.8954, 0.6859], ["O", 0.4523, 0.4842, 0.4989], ["Ti", 0.2211, 0.4265, 0.8185], ["O", 0.0002, 0.8043, 0.6516], ["O", 0.6829, 0.831, 0.9005], ["O", 0.9379, 0.001, 0.512], ["Ti", 0.1368, 0.1316, 0.6167], ["O", 0.6996, 0.4402, 0.5889], ["O", 0.1569, 0.0076, 0.5763], ["Ti", 0.4046, 0.9178, 0.7629], ["Y", 0.2776, 0.1601, 0.7302], ["O", 0.8246, 0.5168, 0.9454], ["O", 0.4255, 0.4856, 0.5941], ["O", 0.6824, 0.6202, 0.7954], ["Ti", 0.5601, 0.3814, 0.6015], ["O", 0.2995, 0.2228, 0.5997], ["O", 0.3675, 0.3407, 0.9806], ["O", 0.9186, 0.0808, 0.7984], ["O", 0.5425, 0.3475, 0.6607], ["Ti", 0.4384, 0.3938, 0.7088], ["Ti", 0.9759, 0.5892, 0.8005], ["Ti", 0.4131, 0.6981, 0.6317], ["O", 0.554, 0.4257, 0.8178], ["Ti", 0.098, 0.611, 0.557], ["O", 0.8918, 0.8758, 0.9827], ["Ti", 0.6263, 0.1828, 0.9087], ["Y", 0.8815, 0.3679, 0.6016], ["O", 0.4546, 0.0007, 0.7157], ["Y", 0.2326, 0.4074, 0.6215], ["O", 0.7475, 0.8431, 0.5057], ["O", 0.9191, 0.5675, 0.8559], ["O", 0.4601, 0.2573, 0.7415], ["O", 0.2222, 0.0794, 0.6661], ["O", 0.916, 0.6196, 0.6909]]}, "definitions": "The barrier for holes is the channel's valence edge less the insulator's, and that for electrons is the insulator's conduction edge less the channel's. By our own rule, the glass's valence edge passes over one filled level for every 20 anions, which in oxides usually puts it 0.2 to 0.7 eV under the highest, and with nitrogen can put it further. Its conduction edge passes over up to as many empty levels that are spread over fewer than ten atoms.", "run_times": ["r²SCAN and HSE06 on the channel's crystal in our DFT code (8 atoms): 40 s on 16 vCPUs (AMD EPYC).", "melt, quench and vibrations of the glass with PET-MAD, 6 runs (98 atoms): 1,936 to 2,183 s each on 4 vCPUs (AMD EPYC).", "r²SCAN relaxation of the glass in our DFT code, 6 runs (98 atoms): 217 to 572 s each on 16 vCPUs (AMD EPYC, Intel Xeon).", "levels of the glass in our DFT code, once with HSE06 and twice with dielectric-dependent PBE0, 6 runs (98 atoms): 278 to 451 s each on 16 vCPUs (AMD EPYC).", "melt and quench of the insulator on the channel with PET-MAD, 10 runs (216 atoms): 794 to 1,405 s each on 16 vCPUs (AMD EPYC).", "r²SCAN relaxation of the stack in our DFT code, 10 runs (216 atoms): 167 to 406 s each on 16 vCPUs (AMD EPYC, Intel Xeon)."]}